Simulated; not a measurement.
{"formula": "Eu2SiS4", "space_group": "P2_1/m", "property": "Mössbauer parameters", "of": {"nucleus": "151Eu"}, "method": {"name": "r²SCAN", "program": "dft", "known_error": "In our tests its isomer shifts missed 26 measured ones by 1.3 mm/s on average, of a range of 14."}, "notes": ["The parameters are for atoms at rest. Velocities are for the γ ray of 21.54 keV. The coupling is eQVzz, for the ground level's tabulated quadrupole moment Q of +903 mb (Stone, IAEA, INDC(NDS)-0833, 2021). A site's number counts its element's sites in the structure's order.", "The isomer shift is against EuF₃, from the density at the nucleus by a straight line that is fitted to the measured shifts of 26 sites. It spreads the shifts of Eu(II) about half as widely again as they are measured. For Eu(III) it has held only in oxides and a fluoride. Beside Cl and Br, r²SCAN left that ion partly divalent, and its shift 4 mm/s too low. We haven't compared this nucleus's calculated couplings with measured ones.", "Spin–orbit coupling is left out, which can move the gradients at and beside Eu. In our tests it moved some heavy elements' by next to nothing, and Bi's in Bi₂Se₃ by over half.", "The gradients are those of the magnetic state, whose order, uneven filling of the orbitals or slight distortion can give a site a gradient or an asymmetry that the structure's symmetry forbids.", "The line was fitted to shifts from −13.6 to +0.8 mm/s, so one outside that range may be further off.", "The remaining notes are on the crystal's structure and ground state.", "r²SCAN can make the volume of a compound of divalent Eu 5% too small.", "r²SCAN puts europium's filled 4f states too high, so the real gap may be much wider than r²SCAN's.", "r²SCAN can choose the wrong magnetic order, or give one to a crystal that really has none."], "structure": {"cell": {"a": 6.547, "b": 6.584, "c": 8.09, "beta": 108.09}, "sites": [["Eu", "2e", 0.2175, 0.25, 0.0503], ["Eu", "2e", 0.2713, 0.25, 0.5693], ["Si", "2e", 0.7762, 0.25, 0.2012], ["S", "2e", 0.5821, 0.25, 0.3685], ["S", "2e", 0.6067, 0.25, 0.9317], ["S", "4f", 0.009, -0.0003, 0.7391]], "relaxed_in": "r²SCAN", "starting_structure": "a measured one from the Crystallography Open Database"}, "values": {"sites": {"Eu1": {"isomer_shift_mm_per_s": -12.8, "quadrupole_coupling_mm_per_s": -12.03, "Vzz_1e21_V_per_m2": -9.57, "asymmetry": 0.54, "Vzz_axis": "at 29° to its shortest bond (to S)"}, "Eu2": {"isomer_shift_mm_per_s": -14.0, "quadrupole_coupling_mm_per_s": -7.13, "Vzz_1e21_V_per_m2": -5.67, "asymmetry": 0.35, "Vzz_axis": "at 24° to its shortest bond (to S)"}}, "mean_isomer_shift_mm_per_s": -13.4}, "ground_state": {"method": "r²SCAN", "program": "dft", "energy_above_hull_meV_per_atom": 0, "magnetic_order": "ferromagnetic"}, "notes_on_the_results": {"notes": ["No hyperfine field is given, since in our tests at Eu and Gd its contact part was 3 to 8 times the whole measured field."]}, "run_times": {"this_property": ["r²SCAN single point with electric field gradients (14 atoms, 120 k-points, spin-polarised): 36 s on 16 vCPUs (AMD EPYC)."]}}